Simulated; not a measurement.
{"formula": "La3Fe2Al3", "space_group": "C2/m", "property": "magnetic moments under pressure", "method": {"name": "r²SCAN, from cells of slightly less and more volume with the shape and atoms relaxed, at 0 K", "program": "dft", "known_error": "In our tests of r²SCAN on three strongly magnetic metals, the net moment's fall with pressure was within 12% of the measured one in two of them, but three times too small in YFe₂, and in 29 crystals whose d ln m/d ln V was 1 or more, another meta-GGA found no magnetic order in half, and typically differed by a factor of two in the rest."}, "notes": ["The remaining notes are on the crystal's structure and ground state.", "r²SCAN puts the magnetic metals Cr, Fe and Co too low in energy beside many of their compounds, so one that has been made can seem unstable, most of all where that element is among its competing phases.", "r²SCAN can give a metal moments that are too large, or that the real one lacks, and can choose the wrong order."], "values": {"log_moment_slope_with_log_volume": 0.99, "hydrostatic_bulk_modulus_GPa": 52.1}, "structure": {"cell": {"a": 17.03, "b": 4.291, "c": 5.171, "beta": 95.78}, "sites": [["La", "2a", 0, 0, 0], ["La", "4i", 0.1568, 0, 0.5553], ["Fe", "4i", 0.2205, 0, 0.0646], ["Al", "2d", 0, 0.5, 0.5], ["Al", "4i", 0.3594, 0, 0.9539]], "relaxed_in": "r²SCAN", "starting_structure": "a guess, made by putting other elements into a known structure and scaling its cell"}, "ground_state": {"method": "r²SCAN", "program": "dft", "energy_above_hull_meV_per_atom": 142, "magnetic_order": "ferromagnetic"}, "notes_on_the_results": {"notes": ["With 2% less and more volume (steps of 0.02 in ln V), and the shape and atoms relaxed, in the same magnetic order, the pressure changes by +1.08 and −1.00 GPa, which is a bulk modulus of 52.1 GPa. Each 1% of volume changes a by 0.47%, b by 0.05% and c by 0.51%, and the angles too.", "The integral of the spin density's size, which is 0.76 μB per atom, changes by −2.02% when squeezed and by +1.94% when stretched, so d ln m/d ln V is 0.99. The net moment changes by −0.056 and +0.047 μB per formula unit."]}, "run_times": {"this_property": ["r²SCAN relaxation in a fixed cell, 7 runs (8 atoms, 480 k-points, spin-polarised): from 61 s (3 steps) to 1.7 min (4 steps) on 16 vCPUs (Intel Xeon), summing to 9.8 min."]}}